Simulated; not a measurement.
{"formula": "NiTiSnSe3", "space_group": "P2_1/m", "property": "plasma frequency and Fermi velocity", "method": {"name": "r²SCAN+rVV10", "program": "The DFT code and BoltzTraP2 26.3.1", "known_error": "In our tests on 28 metals, its plasma frequencies missed the measured ones by 13% in the median and were mostly too high, most of all in the magnets Fe and FeSn, at 1.7 and 2.6 times the measured."}, "notes": ["BoltzTraP2 interpolated the bands from 1664 irreducible k-points. The sums over the Fermi surface are at 300 K, without spin–orbit coupling. The plasma frequency is Drude's, unscreened. All electrons are taken to have one mean free path λ, which isn't calculated. Correlations that make electrons heavier are left out."], "caution": "Some of these results are doubtful; see the notes after them.", "structure": {"cell": {"a": 7.536, "b": 3.652, "c": 9.602, "beta": 108.52}, "sites": [["Ni", "2e", 0.0544, 0.25, 0.1168], ["Ti", "2e", 0.6804, 0.25, 0.6552], ["Sn", "2e", 0.1942, 0.25, 0.8285], ["Se", "2e", 0.0871, 0.25, 0.3681], ["Se", "2e", 0.5659, 0.25, 0.3661], ["Se", "2e", 0.7447, 0.25, 0.9269]], "relaxed_in": "r²SCAN+rVV10", "starting_structure": "a calculated one from the Alexandria database"}, "values": {"plasma_frequency_eV": 0.6, "rms_fermi_velocity_1e5_m_per_s": 1.61, "resistivity_times_mean_free_path_1e-16_ohm_m2": 240, "lowest_plasma_frequency_eV": 0.25, "highest_plasma_frequency_eV": 0.83, "resistivity_times_mean_free_path_along_best_axis_1e-16_ohm_m2": 138, "resistivity_times_mean_free_path_along_worst_axis_1e-16_ohm_m2": null}, "ground_state": {"method": "r²SCAN+rVV10", "program": "dft", "energy_above_hull_meV_per_atom": 110, "magnetic_order": "none"}, "notes_on_the_results": {"notes": ["The plasma frequency is 0.83 eV along b, 0.58 at 17° from the normal to the ab plane and 0.25 at 17° from a, with a root mean square of 0.60. On their own k-mesh, these sums have 0.11 states per eV and atom at the Fermi level.", "The resistivity times λ is 138 × 10⁻¹⁶ Ω m² along b, 230 at 18° from the normal to the ab plane and 1100 at 18° from a, with a harmonic mean of 240. A product of over 999 isn't given as a value, since it is only rough, and the k-mesh's noise can make it far too low.", "In this method it has few carriers, whose number rests on a slight overlap of the bands, so these figures are only rough.", "The remaining notes are on the crystal's structure and ground state.", "The ground state's bands, in r²SCAN+rVV10, touch or overlap only slightly, and that functional can close a real gap."]}, "run_times": {"this_property": ["r²SCAN+rVV10 single point with band energies, 8 runs (12 atoms, 180 k-points): from 13 s (bands at 234 k-points) to 53 s (bands at 832 k-points) on 16 vCPUs, summing to 4.0 min.", "BoltzTraP2, band interpolation and Boltzmann transport, 4 runs (12 atoms, 5 bands): from 2 s (96 irreducible k-points) to 12 s (1,664 irreducible k-points) on 4 vCPUs (AMD EPYC), summing to 19 s.", "Together these used 66 vCPU-minutes."]}}